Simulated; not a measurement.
{"formula": "CsRbSr2As2", "space_group": "P4mm", "property": "electric field gradients and quadrupole couplings", "method": {"name": "r²SCAN+rVV10", "program": "dft", "known_error": "In our tests on 74 crystals, 83 quadrupole couplings of various elements lay typically 10% from the measured ones, and within 25% four times in five, though small ones can be far off."}, "notes": ["The gradients are for atoms at rest. Vzz is the tensor's principal value of largest size. A coupling is the size of eQVzz/h, for the isotope's tabulated quadrupole moment Q (Stone, IAEA, INDC(NDS)-0833, 2021). A site's number counts its element's sites in the structure's order.", "The remaining notes are on the crystal's structure and ground state.", "The gap in r²SCAN+rVV10 is typically 20 to 30% too narrow, by our tests."], "structure": {"cell": {"a": 5.421, "c": 8.104}, "sites": [["Cs", "1a", 0, 0, 0], ["Rb", "1b", 0.5, 0.5, 0.2414], ["Sr", "2c", 0.5, 0, 0.6229], ["As", "1a", 0, 0, 0.4348], ["As", "1b", 0.5, 0.5, 0.8131]], "relaxed_in": "r²SCAN+rVV10", "starting_structure": "a calculated one from the Open Quantum Materials Database"}, "values": {"sites": {"Cs": {"Vzz_1e21_V_per_m2": -2.76, "asymmetry": 0.0, "isotope": "133Cs", "quadrupole_coupling_size_MHz": 0.229, "highest_NQR_line_MHz": 0.049}, "Rb": {"Vzz_1e21_V_per_m2": -2.56, "asymmetry": 0.0, "isotope": "87Rb", "quadrupole_coupling_size_MHz": 8.26, "highest_NQR_line_MHz": 4.13}, "Sr": {"Vzz_1e21_V_per_m2": 4.22, "asymmetry": 0.08, "isotope": "87Sr", "quadrupole_coupling_size_MHz": 31.1, "highest_NQR_line_MHz": 5.18}, "As1": {"Vzz_1e21_V_per_m2": 1.71, "asymmetry": 0.0, "Vzz_axis": "along c", "isotope": "75As", "quadrupole_coupling_size_MHz": 12.8, "highest_NQR_line_MHz": 6.41}, "As2": {"Vzz_1e21_V_per_m2": 3.73, "asymmetry": 0.0, "Vzz_axis": "along c (towards a neighbouring Rb)", "isotope": "75As", "quadrupole_coupling_size_MHz": 28.0, "highest_NQR_line_MHz": 14.0}}}, "ground_state": {"method": "r²SCAN+rVV10", "program": "dft", "energy_above_hull_meV_per_atom": 16, "magnetic_order": "none"}, "notes_on_the_results": {"notes": ["By Löwdin's projections, As1's p orbital along the axis of Vzz holds 1.35 electrons, and the two across it 1.42 each on average; As2's p orbital along the axis of Vzz holds 1.39 electrons, and the two across it 1.40 each on average. These counts move charge from anions to cations, so they compare only between sites with like neighbours, and to about 0.03 electron. In our tests an imbalance of under 0.2 electron followed the gradient poorly."]}, "run_times": {"this_property": ["r²SCAN+rVV10 single point with electric field gradients (6 atoms, 150 k-points): 29 s on 4 vCPUs (Intel Xeon).", "r²SCAN+rVV10 single point (6 atoms, 150 k-points): 33 s on 4 vCPUs (Intel Xeon).", "Together these used 4.1 vCPU-minutes."]}}